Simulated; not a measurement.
{"formula": "Sr3B6O11F2", "space_group": "P2_1", "property": "point defect", "of": {"defect": "Ni on Sr's site", "site": ["Sr", "2a", 0.4536, 0.1555, 0.9474]}, "method": {"name": "r²SCAN supercell at one k-point, searched from several starting structures in PBEsol, corrected for its size, and set against HSE06's band edges", "program": "VASP 6.6.1, with our DFT code for the band edges and the permittivity, and pydefect 0.10.1 for the correction", "known_error": "Twenty-nine levels of Ti to Cu, nearly all in tetrahedral semiconductors, were 0.2 eV from measured ones on average, but both in gaps of over 3.5 eV were 0.8 too high; formation energies were 0.5 eV off for Schottky and Frenkel pairs, nearly all in halides, and a like calculation of neutral oxygen vacancies was 0.8 eV off."}, "notes": ["An electron that might trap itself beside it wasn't sought. Only the nearest neighbours are listed, so longer bonds may be left out.", "The remaining notes are on the crystal's structure and ground state.", "The gap in r²SCAN is typically 20 to 30% too narrow, by our tests."], "caution": "Some of these results are doubtful; see the notes after them.", "values": {"stable_charges": null, "transition_levels": null, "formation_energy_with_fermi_level_at_valence_band_top_eV": null, "formation_energy_with_fermi_level_in_mid_gap_eV": null}, "structure": {"cell": {"a": 6.386, "b": 8.251, "c": 9.391, "beta": 101.55}, "sites": [["Sr", "2a", 0.0192, 0, 0.2369], ["Sr", "2a", 0.4354, 0.6391, 0.4683], ["Sr", "2a", 0.4536, 0.1555, 0.9474], ["B", "2a", 0.0094, 0.3154, 0.4439], ["B", "2a", 0.0698, 0.6382, 0.1436], ["B", "2a", 0.1044, 0.8607, 0.9369], ["B", "2a", 0.1078, 0.0988, 0.6272], ["B", "2a", 0.27, 0.3782, 0.2101], ["B", "2a", 0.3289, 0.8543, 0.7334], ["O", "2a", 0.0135, 0.1935, 0.7277], ["O", "2a", 0.0518, 0.4772, 0.4487], ["O", "2a", 0.0779, 0.0367, 0.9571], ["O", "2a", 0.0881, 0.292, 0.1628], ["O", "2a", 0.136, 0.7843, 0.079], ["O", "2a", 0.1622, 0.2111, 0.5148], ["O", "2a", 0.1809, 0.7518, 0.6281], ["O", "2a", 0.2726, 0.5435, 0.2003], ["O", "2a", 0.2959, 0.8265, 0.8785], ["O", "2a", 0.3075, 0.0237, 0.692], ["O", "2a", 0.4518, 0.295, 0.2727], ["F", "2a", 0.3357, 0.4404, 0.9021], ["F", "2a", 0.3722, 0.9209, 0.3884]], "relaxed_in": "r²SCAN", "starting_structure": "a measured one from the Crystallography Open Database"}, "ground_state": {"method": "r²SCAN", "program": "our DFT code", "energy_above_hull_meV_per_atom": 0, "magnetic_order": "none"}, "notes_on_the_results": {"notes": ["Charges from +2 to −4 were calculated, in a supercell of 88 atoms whose images lie 10.2 Å apart. There, at one mean-value k-point, away from Γ, VASP relaxed 42 defect structures with PBEsol, and then, with r²SCAN, the best at each charge that the defect held. A relaxation stops, often at its first step in the second functional, once it is predicted to gain under 4 meV more in the first or 8 meV in the second, and that gain is counted. One that runs out of steps may have up to 50 meV left. The size correction (after Kumagai and Oba) uses a static permittivity of 7.3 to 8.6 by axis. Of three sites it is on the one that is lowest at a charge of 0, by 0.04 and 0.15 eV in PBEsol. Its other charges were started only there, and on another site its levels may differ.", "The band edges are HSE06's, by our DFT code, 7.2 eV apart. Aligned by the mean electrostatic potential, HSE06's valence-band top lies 0.88 eV below r²SCAN's, and its conduction-band bottom 0.27 eV above r²SCAN's, whose gap is 6.10 eV with the supercell's settings. Unless it is said below, a deep level stays put while those edges move, so its depth changes by that edge's shift.", "The defect's levels aren't settled, since at a charge of +1 and 0 a run didn't finish or didn't settle.", "The study goes on without counting those runs of the defect, so none of the numbers below is settled. That leaves no calculated state at a charge of +1, though one there may be stable. It may lie far lower, so any formation energy below may be far too high, and any charge beyond those that were calculated is a guess. As the Fermi level rises through the gap, the defect's charge goes from +2 to 0, then −1, then −2, then −3. (+2/0) isn't settled: at a charge of +1, a state that holds its electron may be missing. Whatever that state's energy, the charges +2 and 0 cross 0.61 eV above the valence-band top and 6.63 eV below the conduction-band bottom. The charge of 0 may not be stable at all, since the state at a charge of +1 may lie lower. (0/−1) lies 4.49 eV above the valence-band top and 2.75 eV below the conduction-band bottom. (−1/−2) lies 5.55 eV above the valence-band top and 1.70 eV below the conduction-band bottom. (−2/−3) lies 6.56 eV above the valence-band top and 0.68 eV below the conduction-band bottom.", "At a charge of 0, with two unpaired electrons and 88% of the atoms' spin on one Ni, it has 3 O at 1.99 to 2.44 Å and 2 F at 2.02 Å, where Sr had 2 F at 2.48 Å and 6 O at 2.49 to 2.92 Å (of which 3 O are now 3.00 to 3.53 Å away), and lies 0.7 Å off the site. At a charge of −1, with one unpaired electron and 92% of the atoms' spin on one Ni, it has 1 F at 2.00 Å and 2 O at 2.04 to 2.48 Å, where Sr had 2 F at 2.48 Å and 6 O at 2.49 to 2.92 Å (of which 4 O are now 3.30 to 3.63 Å away and 1 F is now 3.19 Å away), and lies 0.9 Å off the site. At a charge of +2, with four unpaired electrons and 51% of the atoms' spin on one Ni, it has 2 F at 1.84 to 1.91 Å and 3 O at 1.97 to 2.08 Å, where Sr had 2 F at 2.48 Å and 6 O at 2.49 to 2.92 Å (of which 3 O are now 2.99 to 3.47 Å away), and lies 0.8 Å off the site, and one F atom has moved 0.9 Å towards the defect's site. At a charge of −2, it has 1 F at 1.83 Å, 2 O at 1.86 to 2.92 Å and 1 B at 2.11 Å, where Sr had 2 F at 2.48 Å and 6 O at 2.49 to 2.92 Å (of which 4 O are now 3.58 to 4.64 Å away and 1 F is now 4.01 Å away), and lies 1.7 Å off the site. At a charge of −3, with one unpaired electron and 87% of the atoms' spin on one Ni, it has 1 F at 2.00 Å, 1 B at 2.06 Å and 1 O at 2.11 Å, where Sr had 2 F at 2.48 Å and 6 O at 2.49 to 2.92 Å (of which 5 O are now 3.16 to 4.65 Å away and 1 F is now 4.18 Å away), and lies 1.7 Å off the site, and one F atom has moved 1.3 Å off its site.", "Formation energy, not settled: 2.15 eV with the Fermi level in mid-gap (0.93 eV at the valence-band top and −2.97 eV at the conduction-band bottom), under the conditions of growth that favour the defect most, with chemical potentials, counted from the elements at 0 K, of 0.00 eV for Ni and −4.93 eV for Sr, in equilibrium with solid SrF₂ from the Materials Project, solid SrB₄O₇ from the Materials Project and solid NiO from the Materials Project. Where the energy is below zero, the defect would form until it had moved the Fermi level.", "At a charge of −1 the defect can capture a hole from the valence-band top, which frees 4.49 eV. Its luminescence isn't settled, since its levels aren't, so these numbers are only for information. The atoms then move, by 10.0 amu^½ Å in mass-weighted distance, and give 2.34 eV to phonons, so the emission peaks at 2.16 eV. Of that relaxation, 0.47 eV is the correction for the cell's size, mostly for the ions' polarisation beyond it. The motion and its forces are only those within the cell. By the forces that set off that motion, the phonons' mean energy is 56 meV, and so the Huang–Rhys factor is 42. That makes the band 0.85 eV wide at half its height in the cold, and 0.96 eV at 300 K. The two states' parabolas cross 0.50 eV up, which is the classical barrier to capture without light. Any error in HSE06's gap passes into these energies.", "At a charge of +2, 0 and −4 at least one starting structure didn't settle, or rearranged the whole cell, and is left out. Where Ni has a partly filled d or f shell, its levels are less sure, since r²SCAN misplaces such a shell."]}, "run_times": {"this_property": ["Our DFT code, r²SCAN single point (44 atoms, 24 k-points): 37 s on 4 vCPUs (Intel Xeon 6975P-C).", "Our DFT code, HSE06 single point (44 atoms, 12 k-points): 64 s on 16 vCPUs (AMD EPYC).", "Our DFT code, r²SCAN single point with band energies (44 atoms, 36 k-points, bands at 4 k-points): 10 s on 16 vCPUs (AMD EPYC).", "Our DFT code, r²SCAN DFPT Γ-point phonons, permittivity and Born charges with their ground state (44 atoms, 24 k-points, further k-points of its own for the field's response): 3.6 min on 16 vCPUs (AMD EPYC).", "pydefect, finite-size charge corrections, 40 runs: 1 to 3 s each on 4 vCPUs, summing to 74 s.", "Its runs, timed or not, include those on the perfect crystal, and any on an element, but not those behind its hull of competing phases."]}}